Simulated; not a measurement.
{"formula": "V3Te4", "space_group": "P6_3/m", "property": "magnetic moments under pressure", "method": {"name": "r²SCAN+rVV10, from cells of slightly less and more volume with the shape and atoms relaxed, at 0 K", "program": "dft", "known_error": "In our tests of r²SCAN on three strongly magnetic metals, the net moment's fall with pressure was within 12% of the measured one in two of them, but three times too small in YFe₂, and in 29 crystals whose d ln m/d ln V was 1 or more, another meta-GGA found no magnetic order in half, and typically differed by a factor of two in the rest."}, "notes": ["The values leave out spin–orbit coupling.", "The remaining notes are on the crystal's structure and ground state.", "r²SCAN+rVV10 can give a metal moments that are too large, or that the real one lacks, and can choose the wrong order.", "r²SCAN's large moments on V made several metals' volumes over 5% too large in our tests."], "caution": "The crystal's structure or ground state is in some doubt; see the notes after the results.", "structure": {"cell": {"a": 10.398, "c": 3.891}, "sites": [["V", "6h", 0.4895, 0.1226, 0.25], ["Te", "2c", "1/3", "2/3", 0.25], ["Te", "6h", 0.3425, 0.2945, 0.25]], "relaxed_in": "r²SCAN+rVV10", "starting_structure": "a guess, made by putting other elements into another crystal's structure, and relaxing or resizing it with learned potentials"}, "values": {"log_moment_slope_with_log_volume": 0.46, "hydrostatic_bulk_modulus_GPa": 38.0}, "ground_state": {"method": "r²SCAN+rVV10", "program": "dft", "energy_above_hull_meV_per_atom": 68, "magnetic_order": "antiferromagnetic", "kind_of_order_is_decided_in_this_method": false}, "notes_on_the_results": {"notes": ["With 2% less and more volume (steps of 0.02 in ln V), and the shape and atoms relaxed, in the same magnetic order, the pressure changes by +0.79 and −0.73 GPa, which is a bulk modulus of 38.0 GPa. Each 1% of volume changes a by 0.36% and c by 0.27%.", "The integral of the spin density's size, which is 1.12 μB per atom, changes by −0.94% when squeezed and by +0.89% when stretched, so d ln m/d ln V is 0.46.", "The remaining notes are on the crystal's structure and ground state.", "Another structure of this formula, a measured one (COD 1541342) in space group C2/m, lies 67 meV per atom below the crystal.", "The magnetic order is undecided, since the lowest states are too close to rank with confidence.", "In its magnetic order, a distortion strains the crystal by up to 1.1% and shifts atoms by up to 0.05 Å, which is averaged out in the structure that is given."]}, "run_times": {"this_property": ["r²SCAN+rVV10 relaxation in a fixed cell, 9 runs (28 atoms, 150 k-points, spin-polarised): from 3.3 min (3 steps) to 8.7 min (5 steps) on 16 vCPUs (Intel Xeon), summing to 57 min."]}}